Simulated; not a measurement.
{"formula": "Ag2GeS3", "space_group": "Cmc2_1", "property": "point defect", "of": {"defect": "interstitial H"}, "method": {"name": "DD-RSH-CAM supercell at one k-point, with the atoms held where r²SCAN left them after a search in PBEsol, and corrected for its size", "program": "VASP 6.6.1, with our DFT code for the band gap and the permittivities, and pydefect 0.10.1 for the correction", "known_error": "Hydrogen's levels were 0.13 eV from measured ones on average in eight semiconductors."}, "notes": ["Charges from +1 to −1 were calculated, in a supercell of 48 atoms whose images lie 9.5 Å apart. There, at one mean-value k-point, away from Γ, VASP relaxed 13 defect structures with PBEsol, and then, with r²SCAN, the best at each charge that the defect held. A relaxation stops, often at its first step in the second functional, once it is predicted to gain under 4 meV more in the first or 8 meV in the second, and that gain is counted. One that runs out of steps may have up to 50 meV left. The size correction (after Kumagai and Oba) uses a static permittivity of 9.7 to 11.6 by axis.", "Only its likeliest places were calculated, so a lower one may have been missed. Only the nearest neighbours are listed, so longer bonds may be left out.", "The remaining notes are on the crystal's structure and ground state.", "r²SCAN puts Cu's and Ag's filled d levels too high, so such a compound's gap is typically 0.6 to 1.1 eV too narrow, and can close."], "caution": "The crystal's structure or ground state is in some doubt; see the notes after the results.", "values": {"host_band_gap_eV": 2.06, "stable_charges": [1, -1], "transition_levels": [{"charges": "+1/-1", "above_valence_band_eV": 1.59, "below_conduction_band_eV": 0.47}]}, "structure": {"cell": {"a": 11.814, "b": 7.04, "c": 6.451}, "sites": [["Ag", "8b", 0.1549, 0.1475, 0], ["Ge", "4a", 0, 0.3407, 0.4713], ["S", "4a", 0, 0.3592, 0.8348], ["S", "8b", 0.1565, 0.1956, 0.3889]], "relaxed_in": "r²SCAN", "starting_structure": "a calculated one from the Materials Project"}, "ground_state": {"method": "r²SCAN", "program": "our DFT code", "energy_above_hull_meV_per_atom": 5, "magnetic_order": "none"}, "notes_on_the_results": {"notes": ["VASP then ran DD-RSH-CAM on three of the defect's structures and on the perfect cell, with the atoms held. Those are the states that were stable in r²SCAN or might become so, and the hybrid hasn't tested any other charge. The valence-band top is the perfect cell's highest level, moved by r²SCAN's step from its k-point to the true top, and the gap of 2.1 eV is DD-RSH-CAM's by our DFT code. DD-RSH-CAM's share of exact exchange falls from 100% at short range to 14% at long range, which is the inverse of the crystal's electronic permittivity, and is half way between at 0.4 Å.", "As the Fermi level rises through the gap, the defect's charge goes from +1 to −1. (+1/−1) lies 1.59 eV above the valence-band top and 0.47 eV below the conduction-band bottom. It takes more than one electron at once (negative U), and there the charge 0 lies 0.30 eV higher.", "Counting from the valence-band top, the study from r²SCAN's energies, in HSE06's gap of 1.6 eV, has (+1/−1) at 1.23 eV. That puts (+1/−1) 0.40 eV below HSE06's conduction-band bottom.", "At a charge of +1, it has 1 S at 1.37 Å, and one Ag atom has moved 0.8 Å away from it. At a charge of −1, it has 1 Ge at 1.56 Å, and one Ge atom has moved 1.1 Å towards it.", "The remaining notes are on the crystal's structure and ground state.", "The crystal lies 5 meV per atom above another structure of this formula, one from our own calculations in space group Cc."]}, "run_times": {"this_property": ["Our DFT code, r²SCAN DFPT permittivity and Born charges with their ground state (12 atoms, 96 k-points, further k-points of its own for the field's response): 66 s on 16 vCPUs (AMD EPYC).", "Our DFT code, RPA@r²SCAN dielectric matrix at one q-point with its ground state (12 atoms, 4 k-points, 1,119 empty bands, 150 eV screening cutoff): 29 s on 16 vCPUs (AMD EPYC).", "Our DFT code, DD-RSH-CAM single point (12 atoms, 64 k-points): 1.8 min on 16 vCPUs (AMD EPYC).", "Our DFT code, DD-RSH-CAM's screened stand-in single point with band energies (12 atoms, 64 k-points, bands at 1 k-point): 98 s on 16 vCPUs (AMD EPYC).", "Our DFT code, r²SCAN single point (12 atoms, 36 k-points): 9 s on 4 vCPUs (AMD EPYC).", "Our DFT code, HSE06 single point with band energies (12 atoms, 64 k-points, bands at 1 k-point): 72 s on 16 vCPUs (AMD EPYC).", "Our DFT code, r²SCAN single point with band energies (12 atoms, 105 k-points, bands at 4 k-points): 18 s on 4 vCPUs (AMD EPYC).", "Our DFT code, r²SCAN DFPT Γ-point phonons, permittivity and Born charges with their ground state (12 atoms, 96 k-points, further k-points of its own for the field's response): 1.7 min on 16 vCPUs (AMD EPYC).", "pydefect, finite-size charge corrections, 19 runs: 2 to 3 s each on 4 vCPUs, summing to 42 s.", "Its runs, timed or not, include those on the perfect crystal, and the semilocal search for the defect's structures."]}}